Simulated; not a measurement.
{"material": "amorphous Si₂N₂O", "defect": "H in place of O", "method": "These results are calculated by density functional theory, in the hybrid HSE06 unless a key names another functional. The film is modelled by 6 periodic cells, with no surface, which were chosen from 32 for a low energy, a wide gap and few dangling bonds. First the learned potential PET-MAD-S 1.6 quenched 1 from the melt at about 60 K/ps, with springs to keep hot anions from pairing; learned NEP potentials quenched 5 from the melt at about 4 K/ps and a chosen density, with springs against gas molecules, and the learned PET-MAD-S 1.6 annealed those. r²SCAN then aged each by keeping whichever of over 100 local disturbances lowered it, and r²SCAN+rVV10 relaxed it to zero stress. Plain r²SCAN then relaxed its atoms once more. Each site is a random O atom of a cell. The film only relaxes about the defect, and isn't melted or annealed with it, so an impurity that was there during growth may be bonded otherwise. Our plane-wave PAW DFT code relaxed each charge at fixed volume and spin, first in r²SCAN (500 eV) from distorted starts and from the neighbouring charges' structures, and then in HSE06 (450 eV) from the best of those, at the k-point (¼, ¼, ¼), with Γ too for the band edges. Spin–orbit coupling and zero-point motion are left out. Charged cells have Kumagai and Oba's correction, and vertical levels that of Gake et al., both in our own code, with the film's dielectric constants from perturbation theory in r²SCAN, at Γ in one to three of its cells.", "known_error": "In our tests, mostly on vacancies, H and main-group guests in oxides and nitrides, a site's thermodynamic level in HSE06 moved by 0.05 eV in VASP at the same structures (root mean square), by 0.2 in a cell four times as large, and by 0.2 with 60% more starts, which moved a mean of six sites by 0.1. Most hardly moved, and a few by 1 eV or more. Those starts moved HSE06's vertical levels by 0.4 eV, and formation energies in both HSE06 and r²SCAN by 0.2, apart from two sites in Si₃N₄. Where we compared them, HSE06's gaps of such cells lay from about 1.5 eV under measured ones (SiO₂ and AlN) to about 1 over (Nb₂O₅), so whether a level near an edge is in a real film's gap isn't settled.", "check_against_measurements": "We found no measured level of an identified defect in an amorphous nitride. In HSE06, eleven vertical levels in amorphous oxides were 0.9 eV from measured absorption, photoemission and detrapping energies (root mean square), which misses our bar of 0.6, though an absorption also has the attraction that these leave out. The error in a change was 1.2 eV, against 2.1 for predicting none. HSE06's thermodynamic levels in two silicate glasses failed against redox potentials in melts: under 80% of pairs were in order, and changes were worse than predicting none. A melt compensates each charge and these cells don't, and the errors follow the defect's charge, by about 1 eV for each unit.", "definitions": "A level is the Fermi level at which two relaxed charges are equal in energy, whatever barrier lies between them. A vertical level keeps the atoms of its first charge, and has no attraction between electron and hole. Each method's edges are its own highest filled and lowest empty levels of the same cell with nothing added. They can be tail states, and they and the film's own traps can lie on the miscoordinated atoms that a fast quench leaves. U is the level at which a charge gains an electron less that at which it loses one. It is given only at sites where every carrier is on or beside the defect, so its mean needn't be the difference of the mean levels. A carrier counts as spread if under about half of it lies in a sphere of 15 atoms' volume. So small a cell can't hold a shallow, hydrogen-like state. A state with no unpaired electron is spin-restricted. Each method has its own state of each charge, which is the lowest that it found, except that one with a spread carrier has to be 0.7 eV lower to count, and one with a carrier trapped elsewhere 0.5 eV. Charges that weren't tried can be lower, as the film itself can trap further carriers. A bond is any contact within 0.45 Å of the covalent radii's sum that no third atom bridges at over 80°. Formation energies have the Fermi level at the method's own valence edge, and exchange atoms with H₂ molecules and O₂ molecules. They leave out what the glass itself gained, where undoing the defect shows a gain. An atom's spin or share is that in its Voronoi cell.", "charges_tried": ["+1", "0", "−1"], "site": "2 of 6", "place_angstrom": [8.79, 10.11, 2.89], "bonds_of_the_O_that_was_there_in_r2scan": "Si at 1.63, Si at 1.63 Å", "the_host_cells_atoms_by_number_of_bonds_in_r2scan": {"N": {"3": 44}, "O": {"2": 21, "3": 1}, "Si": {"4": 43, "5": 1}}, "structure_before_relaxing_made_from_the_r2scan_host": {"lattice_angstrom": [[11.263, -0.016, 0.034], [-0.017, 10.903, 0.056], [0.034, 0.056, 10.665]], "positions_angstrom": {"N1": [6.02, 0.72, 3.54], "N2": [8.65, 7.94, 7.77], "N3": [4.71, 7.51, 4.01], "N4": [7.74, 3.04, 8.18], "N5": [6.32, 3.41, 5.76], "N6": [2.37, 7.29, 5.45], "N7": [6.5, 10.7, 0.97], "N8": [9.62, 5.68, 1.91], "N9": [10.69, 3.6, 8.2], "N10": [6.73, 6.62, 5.93], "N11": [1.25, 10.53, 1.09], "N12": [2.36, 8.03, 0.31], "N13": [1.79, 3.39, 8.07], "N14": [4.74, 6.95, 9.86], "N15": [2.64, 7.97, 8.29], "N16": [6.69, 5.69, 8.48], "N17": [4.61, 8.49, 6.54], "N18": [7.08, 6.24, 0.83], "N19": [3.99, 10.61, 2.2], "N20": [11.16, 1.14, 9.6], "N21": [6.16, 3.87, 10.51], "N22": [10.05, 3.63, 3.53], "N23": [0.13, 8.1, 6.72], "N24": [7.45, 0.67, 6.04], "N25": [9.88, 1.01, 4.5], "N26": [3.45, 3.3, 0.99], "N27": [0.91, 2.76, 0.24], "N28": [10.05, 10.53, 7.37], "N29": [9.3, 9.41, 5.38], "N30": [0.41, 9.38, 9.29], "N31": [7.08, 8.58, 10.02], "N32": [9.05, 10.04, 9.87], "N33": [0.37, 3.45, 5.36], "N34": [3.88, 5.75, 7.33], "N35": [4.93, 4.99, 4.56], "N36": [2.87, 6.47, 2.73], "N37": [0.07, 6.18, 4.13], "N38": [4.34, 9.75, 10.13], "N39": [4.14, 2.52, 3.79], "N40": [4.3, 4.11, 8.98], "N41": [4.5, 10.82, 5.25], "N42": [9.05, 2.83, 6.14], "N43": [6.81, 9.15, 4.66], "N44": [0.33, 7.7, 1.61], "O45": [0.87, 5.58, 6.73], "O46": [2.13, 9.99, 6.81], "O47": [8.67, 4.71, 10.08], "O48": [5.34, 8.25, 1.4], "O49": [2.15, 9.01, 3.32], "O50": [10.62, 1.09, 1.84], "O51": [9.45, 7.24, 10.31], "O52": [1.65, 5.37, 0.57], "O53": [4.24, 11.06, 7.78], "O54": [6.55, 0.19, 8.98], "O55": [9.15, 7.69, 3.39], "O56": [7.66, 3.94, 2.01], "O57": [3.64, 3.22, 6.32], "O58": [5.13, 4.85, 2.14], "O59": [8.9, 5.35, 7.1], "O60": [8.21, 1.54, 2.19], "O61": [2.38, 0.68, 3.57], "O62": [4.5, 1.57, 9.88], "O63": [5.68, 2.27, 1.63], "O64": [7.86, 5.13, 4.17], "O65": [1.39, 3.97, 2.74], "Si66": [9.17, 3.78, 7.54], "Si67": [4.98, 9.83, 1.1], "Si68": [5.76, 7.96, 5.31], "Si69": [3.78, 10.08, 6.59], "Si70": [7.27, 4.25, 9.29], "Si71": [7.35, 10.28, 10.2], "Si72": [10.47, 6.95, 2.75], "Si73": [2.31, 10.43, 2.49], "Si74": [4.16, 0.69, 3.67], "Si75": [7.44, 2.35, 6.53], "Si76": [3.55, 8.22, 9.74], "Si77": [7.74, 6.49, 7.34], "Si78": [1.84, 6.79, 1.35], "Si79": [8.65, 8.37, 9.45], "Si80": [8.77, 5.95, 0.44], "Si81": [2.97, 7.76, 3.92], "Si82": [6.52, 4.7, 1.21], "Si83": [4.6, 3.12, 10.29], "Si84": [6.26, 10.78, 5.0], "Si85": [4.7, 3.4, 5.12], "Si86": [1.82, 3.86, 1.15], "Si87": [3.39, 7.29, 6.86], "Si88": [8.44, 8.99, 4.02], "Si89": [8.8, 4.58, 2.96], "Si90": [10.44, 10.63, 9.03], "Si91": [3.3, 4.08, 7.65], "Si92": [0.54, 2.77, 9.19], "Si93": [6.69, 1.04, 2.08], "Si94": [9.17, 0.13, 5.87], "Si95": [4.92, 0.19, 9.16], "Si96": [4.42, 5.98, 3.3], "Si97": [4.96, 5.7, 8.7], "Si98": [6.57, 5.06, 5.15], "Si99": [0.39, 1.11, 0.57], "Si100": [9.43, 0.71, 2.86], "Si101": [6.05, 7.44, 0.16], "Si102": [0.29, 4.42, 3.88], "Si103": [0.62, 4.0, 6.96], "Si104": [0.92, 8.96, 0.34], "Si105": [0.73, 6.83, 5.68], "Si106": [1.29, 8.92, 7.8], "Si107": [9.85, 8.82, 6.84], "Si108": [4.48, 3.11, 2.29], "Si109": [10.15, 2.64, 4.91], "H110": [8.79, 10.11, 2.89]}}, "gap_in_hse06_ev": 4.63, "gap_in_r2scan_ev": 3.67, "levels": [{"charges": "+1/0", "above_valence_edge_in_hse06_ev": 2.8, "below_conduction_edge_in_hse06_ev": 1.83, "above_valence_edge_in_r2scan_ev": 2.03, "notes_on_hse06": ["Here the spin changes on the atoms beside the H, and hardly on the H itself."]}, {"charges": "0/−1", "above_valence_edge_in_hse06_ev": 2.78, "below_conduction_edge_in_hse06_ev": 1.85, "above_valence_edge_in_r2scan_ev": 2.19, "notes_on_hse06": ["Here the spin changes on the atoms beside the H, and hardly on the H itself."]}, {"charges": "+1/−1", "above_valence_edge_in_hse06_ev": 2.79, "below_conduction_edge_in_hse06_ev": 1.84, "above_valence_edge_in_r2scan_ev": 2.11}], "vertical_levels": [{"from_charge": "0", "to_charge": "+1", "above_valence_edge_in_hse06_ev": 0.53, "below_conduction_edge_in_hse06_ev": 4.1}, {"from_charge": "0", "to_charge": "−1", "above_valence_edge_in_hse06_ev": 4.41, "below_conduction_edge_in_hse06_ev": 0.21}], "u_by_charge_in_hse06_ev": {"0": -0.01}, "states_in_hse06": [{"charge": "+1", "unpaired_electrons": 0, "lowest_of_the_charges_tried_at_fermi_levels": "below 2.79 eV", "formation_energy_in_hse06_ev": 3.07, "formation_energy_in_r2scan_ev": 3.9, "correction_included_in_hse06_ev": 0.2, "bonds_of_the_added_H": "Si at 1.47 Å", "unpaired_electrons_tried_in_either_method": [0], "starts": {"HSE06": 1, "r²SCAN": 9}, "largest_force_ev_per_angstrom": 0.011, "relaxed_positions_of_atoms_that_moved_over_0.15_angstrom": {"N22": [9.98, 3.43, 3.45], "O50": [10.77, 1.3, 1.81], "O55": [9.18, 7.82, 3.27], "Si100": [9.7, 1.64, 2.9], "Si109": [10.17, 2.68, 5.07], "H110": [8.36, 10.09, 3.0]}}, {"charge": "0", "unpaired_electrons": 1, "carriers": "on or beside the defect", "formation_energy_in_hse06_ev": 5.86, "formation_energy_in_r2scan_ev": 5.93, "bonds_of_the_added_H": "Si at 1.47 Å", "atoms_with_most_spin": [{"atom": "Si88", "spin": 0.55, "from_the_added_atom_angstrom": 2.4, "bonds": "O at 1.64, N at 1.67, N at 1.75 Å"}], "unpaired_electrons_tried_in_either_method": [1], "starts": {"HSE06": 1, "r²SCAN": 13}, "largest_force_ev_per_angstrom": 0.036, "relaxed_positions_of_atoms_that_moved_over_0.15_angstrom": {"N27": [1.05, 2.79, 0.14], "N43": [6.76, 9.12, 4.83], "O50": [10.79, 1.46, 1.87], "O55": [9.16, 7.89, 3.25], "O60": [8.33, 1.23, 2.23], "Si100": [9.74, 0.68, 2.82], "H110": [9.93, 10.15, 2.62]}}, {"charge": "−1", "unpaired_electrons": 0, "carriers": "on or beside the defect", "lowest_of_the_charges_tried_at_fermi_levels": "above 2.79 eV", "formation_energy_in_hse06_ev": 8.64, "formation_energy_in_r2scan_ev": 8.12, "correction_included_in_hse06_ev": 0.31, "bonds_of_the_added_H": "Si at 1.49 Å", "shortest_new_or_shortened_unbridged_contacts_between_the_films_cations": ["Si88–Si100 at 2.50 Å"], "unpaired_electrons_tried_in_either_method": [0, 2], "starts": {"HSE06": 1, "r²SCAN": 21}, "largest_force_ev_per_angstrom": 0.042, "relaxed_positions_of_atoms_that_moved_over_0.15_angstrom": {"N8": [9.57, 5.83, 2.0], "N29": [9.15, 9.41, 5.37], "N43": [6.75, 9.27, 4.81], "N44": [0.44, 7.6, 1.48], "O50": [10.55, 0.91, 1.87], "O55": [9.85, 8.21, 3.38], "O60": [8.21, 1.41, 2.27], "Si72": [10.63, 7.01, 2.73], "Si88": [8.48, 9.14, 3.77], "Si100": [9.37, 0.46, 2.96], "H110": [7.67, 8.49, 2.71]}}]}